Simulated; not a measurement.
{"formula": "HfRhPdGa", "space_group": "I-4m2", "property": "electric field gradients and quadrupole couplings", "method": {"name": "r²SCAN", "program": "our DFT code", "known_error": "In our tests on 74 crystals, 83 quadrupole couplings of various elements lay typically 10% from the measured ones, and within 25% four times in five, though small ones can be far off."}, "notes": ["The gradients are for atoms at rest. Vzz is the tensor's principal value of largest size. A coupling is the size of eQVzz/h, for the isotope's tabulated quadrupole moment Q (Stone, IAEA, INDC(NDS)-0833, 2021).", "Spin–orbit coupling is left out, which can move the gradients at and beside Hf. In our tests it moved some heavy elements' by next to nothing, and Bi's in Bi₂Se₃ by over half.", "The gradient at Pd is what is left of large parts that cancel. In our repeats of gradients over 0.3 × 10²¹ V/m² that passed our other checks, our DFT code's and VASP's sizes differed by over a quarter at 3 of 36 sites of Pd and 12 of 55 of Pt."], "caution": "Some of these results are doubtful; see the notes after them.", "structure": {"cell": {"a": 4.081, "c": 7.502}, "sites": [["Hf", "2a", 0, 0, 0], ["Rh", "2c", 0, 0.5, 0.25], ["Pd", "2d", 0, 0.5, 0.75], ["Ga", "2b", 0, 0, 0.5]], "relaxed_in": "r²SCAN", "starting_structure": "a calculated one from the Alexandria database"}, "values": {"sites": {"Hf": {"Vzz_1e21_V_per_m2": -4.1, "asymmetry": 0.0, "isotope": "177Hf", "quadrupole_coupling_size_MHz": 334, "highest_NQR_line_MHz": 71.6}, "Rh": {"Vzz_1e21_V_per_m2": -4.6, "asymmetry": 0.0}, "Pd": {"Vzz_1e21_V_per_m2": -1.61, "asymmetry": 0.0, "isotope": "105Pd", "quadrupole_coupling_size_MHz": 25.7, "highest_NQR_line_MHz": 7.71}, "Ga": {"Vzz_1e21_V_per_m2": 1.27, "asymmetry": 0.0, "Vzz_axis": "along c", "isotope": "69Ga", "quadrupole_coupling_size_MHz": 5.25, "highest_NQR_line_MHz": 2.62}}}, "ground_state": {"method": "r²SCAN", "program": "our DFT code", "energy_above_hull_meV_per_atom": 38, "magnetic_order": "none"}, "notes_on_the_results": {"notes": ["By Löwdin's projections, Ga's p orbital along the axis of Vzz holds 0.84 electrons, and the two across it 0.84 each on average. These counts move charge from anions to cations, so they compare only between sites with like neighbours, and to about 0.03 electron. In our tests an imbalance of under 0.2 electron followed the gradient poorly.", "At Hf, Rh and Pd, a coarser mesh of k-points may change the gradient by up to a quarter, or by 0.04 × 10²¹ V/m² where it is small."]}, "run_times": {"this_property": ["Our DFT code, r²SCAN single point with electric field gradients (4 atoms, 16,000 k-points): 35 s on 16 vCPUs (AMD EPYC).", "Our DFT code, r²SCAN single point with electric field gradients (4 atoms, 6,400 k-points): 54 s on 4 vCPUs (AMD EPYC).", "Our DFT code, r²SCAN single point (4 atoms, 3,456 k-points): 49 s on 4 vCPUs (AMD EPYC).", "Together these used 16 vCPU-minutes."]}}